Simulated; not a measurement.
{"formula": "C18H30N12NiO8S6", "space_group": "P-1", "property": "band gap", "method": {"name": "HSE06, without phonons or spin–orbit coupling, but for the values that name the coupling", "program": "dft", "known_error": ""}, "notes": ["If this gap lies between the filled and the empty d levels of Ni, HSE06 may overstate it, since in pyrite it sets such levels over 1 eV farther apart than GW does (Zhang and Jiang, 2021, Front. Chem. 9, 747972).", "Coordinates of k are in the reciprocal axes of the conventional cell."], "structure": {"cell": {"a": 7.185, "b": 9.851, "c": 11.087, "alpha": 86.13, "beta": 77.76, "gamma": 75.56}, "sites": [["Ni", "1a", 0, 0, 0], ["C", "2i", 0.0068, 0.1776, 0.4604], ["C", "2i", 0.018, 0.7467, 0.6474], ["C", "2i", 0.0813, 0.7604, 0.4259], ["C", "2i", 0.1284, 0.6086, 0.6422], ["C", "2i", 0.1904, 0.6228, 0.4202], ["C", "2i", 0.2155, 0.5433, 0.5279], ["C", "2i", 0.3193, 0.8357, 0.1147], ["C", "2i", 0.3262, 0.3978, 0.5191], ["C", "2i", 0.4361, 0.8669, 0.6917], ["O", "2i", 0.0151, 0.6142, 0.88], ["O", "2i", 0.0969, 0.387, 0.7821], ["O", "2i", 0.3314, 0.4643, 0.0626], ["O", "2i", 0.3555, 0.5002, 0.7982], ["N", "2i", 0.045, 0.8074, 0.0437], ["N", "2i", 0.2199, 0.749, 0.0876], ["N", "2i", 0.3914, 0.3396, 0.4132], ["N", "2i", 0.4485, 0.7959, 0.797], ["N", "2i", 0.4771, 0.7864, 0.162], ["N", "2i", 0.4891, 0.2034, 0.4148], ["H", "2i", 0.0503, 0.2058, 0.264], ["H", "2i", 0.0462, 0.7447, 0.9721], ["H", "2i", 0.0684, 0.207, 0.8867], ["H", "2i", 0.0602, 0.8193, 0.3417], ["H", "2i", 0.0976, 0.0715, 0.4556], ["H", "2i", 0.2099, 0.4317, 0.0818], ["H", "2i", 0.2561, 0.5726, 0.3322], ["H", "2i", 0.261, 0.6396, 0.0937], ["H", "2i", 0.3588, 0.4751, 0.9731], ["H", "2i", 0.3508, 0.3391, 0.6035], ["H", "2i", 0.4037, 0.8509, 0.8756], ["H", "2i", 0.4565, 0.145, 0.8085], ["H", "2i", 0.5219, 0.6825, 0.1843], ["H", "2i", 0.4901, 0.3085, 0.201], ["H", "2i", 0.5138, 0.8536, 0.5041], ["S", "2i", 0.1508, 0.5195, 0.785], ["S", "2i", 0.2417, 0.0119, 0.0827], ["S", "2i", 0.3248, 0.0401, 0.6851]], "relaxed_in": "r²SCAN+rVV10", "starting_structure": "a measured one from the Crystallography Open Database"}, "values": {"band_gap_eV": 3.46, "gap_type": "direct", "valence_top_at": "zone-boundary point k = (0.5, 0.5, 0)", "conduction_bottom_at": "zone-boundary point k = (0.5, 0.5, 0)", "least_direct_gap_eV": 3.46, "band_gap_with_spin_orbit_eV": 3.43}, "ground_state": {"method": "r²SCAN+rVV10", "program": "dft", "energy_above_hull_meV_per_atom": 197, "band_gap_eV": 1.95, "magnetic_order": "none"}, "notes_on_the_results": {"notes": ["The valence bands are as high at a point near k = (0.33, 0.17, 0), to within 0.01 eV.", "The gap with spin–orbit coupling is HSE06's, less the 0.03 eV that the coupling takes from the gap in r²SCAN on this structure."]}, "run_times": {"this_property": ["HSE06 single point with band energies (75 atoms, 12 k-points, bands at 6 k-points): 56 s on 32 vCPUs (Intel Xeon).", "r²SCAN single point, 2 runs (75 atoms): 16 s (12 k-points) and 51 s (60 k-points) on 16 vCPUs (Intel Xeon).", "r²SCAN single point with band energies, 2 runs (75 atoms, 12 k-points): 37 s (bands at 34 k-points) and 89 s (bands at 102 k-points) on 16 vCPUs (Intel Xeon).", "r²SCAN+SOC single point with band energies (75 atoms, 12 k-points, with a search for the band edges over many further k-points): 47 s on 16 vCPUs (Intel Xeon).", "Together these used 94 vCPU-minutes.", "Of these, the runs added for a study of the band edges with spin–orbit coupling (methods run: r²SCAN, r²SCAN+SOC) used 64 vCPU-minutes.", "A calculation may also rest on runs that weren't added for it."]}}